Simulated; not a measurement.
{"step": "Si–H → H in one of that atom's back bonds", "site": "a dangling bond on Si, backed by two O and one Si", "place": "1.4 Å into the amorphous SiO₂ from interface 1, strained Si₀.₇₅Ge₀.₂₅(110) under SiO₂", "stack": "SiO₂ on strained Si₀.₇₅Ge₀.₂₅(110)", "series": ["H that leaves one passivated site, to end in a back bond (at H123, a dangling bond on Si, backed by two O and one Si) in a stack of SiO₂ on strained Si₀.₇₅Ge₀.₂₅(110), by the charge", "the step X–H → H in one of that atom's back bonds (X is the site's own atom), at the dangling bonds in a stack of SiO₂ on strained Si₀.₇₅Ge₀.₂₅(110)", "X–H → H in one of that atom's back bonds (X is the site's own atom), at the dangling bond that H123 leaves in a stack of SiO₂ on Si(110), and in stacks of the same bonding, by the channel's share of Ge"], "model": "The clean cell has 231 atoms and is 10.9 × 11.5 Å in the plane. It repeats 19 Å of Si₀.₇₅Ge₀.₂₅ and 12 Å of amorphous SiO₂, with no vacuum. In the plane the Si₀.₇₅Ge₀.₂₅ has r²SCAN's lattice constant of Si (a = 5.444 Å). The alloy has its share of Ge in each plane, at random, but its atoms that bond to the film's anions are all Si, and so are those that bear H. Its band edges are those of a 16-atom cell, which in r²SCAN lay within 0.06 eV (about 10% of the gap) of the mean of six random 64-atom ones. The film is one small, fully bonded network of about 2.3 g/cm³, which stands in for the glass. The channel's atoms with one, two and three bonds to O number 10, 1 and 0 at interface 1, and 10, 0 and 0 at interface 2. The cell has the bonds of a model of SiO₂ on Si(110). That is one of 48 networks that were annealed by switching bonds under a model of springs, with six H atoms on chosen sorts of site. The learned potential PET-MAD relaxed the lowest, and r²SCAN chose among eight for a low energy, a clean gap, a small field in the channel and a usual density. The cell was aged until 47 anneals and pushes with PET-MAD proposed nothing that r²SCAN put 0.01 eV lower. r²SCAN then relaxed its atoms and its period. A real interface has many local structures, and this is only one.", "method": "Plane-wave PAW DFT in our DFT code, with waves that fade out about a cutoff of 510 eV and end at 561, the one k-point (¼, ¼, ¼) and 0.01 eV of Gaussian smearing. A model of springs sketched routes for this step, with its possible partners and the sides from which they meet. PET-MAD and another learned potential followed those, and proposed 2 routes. The meta-GGA r²SCAN took a single point at each one's top, and relaxed the ends of each, with all atoms free in a fixed lattice. It ran a climbing-image nudged elastic band of five inner images on 1 of them. The screened hybrid HSE06 then relaxed that route's ends and band again. The values in the double range-separated hybrid HISS are single points on HSE06's structures. The values in the GGA RPBE are single points on r²SCAN's structures. The periodic images of each stage's fitted dipole are removed by this study's own model of layered dielectrics. Every functional's start, top and end were solved with a search for lower electronic states. This is one step at one site of one model, and another mechanism can be lower. The energies have no vibrations, tunnelling or temperature.", "known_errors": "Against 10 measured activation energies of H₂'s reaction with dangling bonds and of the H's loss, with zero-point terms, HSE06 was 0.35 eV off on average (16% of their size). That missed our marks, but beat predicting no change between like cases. The others' mean misses were: HISS 0.36 eV (17%), r²SCAN 0.39 eV (18%). At the Si and Ge of a channel, its barriers counted from H₂ in the gas were on average 0.33 eV too low (21%), and its energies to free an H atom 0.48 eV too high (18%). Some of the measured barriers count from H₂ dissolved in the oxide, which could move that first error by 0.1 eV (6%) either way. Those are all in Si, SiGe, SiC or SiO₂, and no other material's, passivant's or step's energy was checked. In 162 cases drawn at random, a wider search from another seed found a top over 0.1 eV lower in r²SCAN for 11, by up to 1.05 eV (65% of its barrier). In 124 cases, VASP's r²SCAN barrier on the same structures differed by 0.01 eV on average (0.9%).", "notes": ["In HSE06 and r²SCAN H232 ends on Si113 alone, and not midway in a bond.", "In HSE06, HISS, r²SCAN and RPBE the top is lower with more unpaired spins than the path had, and has that state's energy, without a relaxation of its own."], "conventions": "The reaction energy is the end's less the start's. Each is this route's own local minimum, with the reactants or the products side by side, and their lowest form can lie well under it. Atoms keep their numbers in the clean stack, but for added ones and the site's own H, which follow those, and z runs across the layers. Each near atom is given in one periodic image, so a bond may cross the cell's edge. An IAO charge is an atom's charge in our DFT code's intrinsic atomic orbitals.", "bonds_in_HSE06": {"broken": ["Si113–Si122", "Si122–H232"], "formed": ["Si113–H232"]}, "barrier_eV": {"HSE06": 2.75, "HISS": 2.91, "r²SCAN": 2.62, "RPBE": 2.49}, "reverse_barrier_eV": {"HSE06": 1.0, "HISS": 1.0, "r²SCAN": 0.87, "RPBE": 0.9}, "reaction_energy_eV": {"HSE06": 1.75, "HISS": 1.9, "r²SCAN": 1.75, "RPBE": 1.59}, "agreement_of_the_functionals": {"spread_of_the_barrier": "0.42 eV, or 15% of HSE06's barrier", "all_give_the_reaction_energy_one_sign": true}, "paths": {"HSE06": {"distance_along_it_angstrom": [0.0, 0.78, 1.57, 2.21, 3.0, 3.66, 4.29], "uncorrected_energy_eV": [0.0, 0.46, 2.8, 2.24, 1.95, 1.81, 1.75], "lengths_angstrom": {"Si113–Si122": [2.34, 2.35, 2.94, 3.28, 3.45, 3.21, 2.81], "Si113–H232": [3.05, 2.47, 1.97, 1.56, 1.48, 1.48, 1.5], "Si122–H232": [1.47, 1.47, 1.5, 1.79, 2.04, 2.15, 2.1]}}, "r²SCAN": {"distance_along_it_angstrom": [0.0, 0.77, 1.53, 2.18, 2.87, 3.6, 4.31], "uncorrected_energy_eV": [0.0, 0.48, 2.68, 2.21, 1.99, 1.83, 1.75], "lengths_angstrom": {"Si113–Si122": [2.34, 2.37, 2.95, 3.26, 3.39, 3.16, 2.72], "Si113–H232": [3.04, 2.47, 2.01, 1.59, 1.5, 1.49, 1.5], "Si122–H232": [1.48, 1.47, 1.49, 1.74, 1.93, 2.09, 2.09]}}}, "hydrogen's_vibrations_in_r²SCAN": {"moving_atoms_with_all_others_held": ["H232"], "harmonic_modes_per_cm": {"start": [753, 837, 2221], "top": ["617i", 771, 2106], "end": [631, 794, 2052]}, "zero_point_energy_to_add_eV": {"barrier": {"H": -0.058, "D": -0.041}, "reverse_barrier": {"H": -0.037, "D": -0.026}, "reaction_energy": {"H": -0.021, "D": -0.015}}}, "rates": {"about": "Estimates as (kT/h) exp(−barrier/kT), with any zero-point term above, and with no entropy or tunnelling. They are for atoms that already lie as at that end, so the supply of a reactant isn't in them. A barrier under 0.15 eV has none, nor has a path with no top between its ends, or an end that is held or that lies over a dip. The isotope ratio is from the harmonic partition functions of the modes above. An error of 0.1 eV is a factor of 18 at 125 °C, and of 6 at 400 °C.", "forward at 125 °C": {"log10_per_second": {"HSE06": -21.2, "HISS": -23.2, "r²SCAN": -19.5, "RPBE": -17.9}, "spread_in_decades": 5.3, "rate_over_that_with_D_for_every_moving_H": 1.8}, "forward at 400 °C": {"log10_per_second": {"HSE06": -7.0, "HISS": -8.2, "r²SCAN": -6.0, "RPBE": -5.1}, "spread_in_decades": 3.1, "rate_over_that_with_D_for_every_moving_H": 1.6}, "reverse at 125 °C": {"log10_per_second": {"HSE06": 0.7, "HISS": 0.7, "r²SCAN": 2.4, "RPBE": 2.0}, "spread_in_decades": 1.7, "rate_over_that_with_D_for_every_moving_H": 1.5}, "reverse at 400 °C": {"log10_per_second": {"HSE06": 5.9, "HISS": 5.9, "r²SCAN": 6.9, "RPBE": 6.7}, "spread_in_decades": 1.0, "rate_over_that_with_D_for_every_moving_H": 1.5}}, "electrons_in_HSE06": {"gap of Si₀.₇₅Ge₀.₂₅, eV": 0.9, "start": {"iao_charges": {"H232": -0.16, "Si122": 1.2, "Si113": -0.2}}, "top": {"iao_charges": {"H232": -0.07, "Si122": 1.11, "Si113": -0.14}, "hirshfeld_spins": {"Si122": -0.33, "Si113": 0.26}, "localised orbitals over the valence edge of Si₀.₇₅Ge₀.₂₅": [{"eV": -0.32, "spin": "down", "filling": 1.0, "largest_shares": {"Si122": 0.15, "Si113": 0.04, "H232": 0.04, "O228": 0.03}}, {"eV": -0.14, "spin": "up", "filling": 1.0, "largest_shares": {"Si113": 0.27, "Si122": 0.07, "H232": 0.07, "Si95": 0.04}}, {"eV": 1.36, "spin": "down", "filling": 0.0, "largest_shares": {"Si113": 0.17, "Si122": 0.08, "Si95": 0.05, "H232": 0.05}}]}, "end": {"iao_charges": {"H232": -0.06, "Si122": 0.89, "Si113": 0.03}}}, "ends_in_HSE06": {"start": [{"atom": "H232", "bonds_angstrom": {"Si122": 1.473}}, {"atom": "Si122", "bonds_angstrom": {"H232": 1.473, "O228": 1.619, "O189": 1.628, "Si113": 2.335}, "bond_angles_degrees": [104.0, 107.0, 107.2, 111.7, 112.7, 113.6]}, {"atom": "Si113", "bonds_angstrom": {"Si122": 2.335, "Si117": 2.343, "Si118": 2.359, "Ge105": 2.431}, "bond_angles_degrees": [99.7, 99.9, 103.9, 108.0, 118.6, 128.0]}], "end": [{"atom": "H232", "bonds_angstrom": {"Si113": 1.499}}, {"atom": "Si122", "bonds_angstrom": {"O228": 1.651, "O189": 1.658}, "bond_angles_degrees": [106.3]}, {"atom": "Si113", "bonds_angstrom": {"H232": 1.499, "Si117": 2.347, "Si118": 2.363, "Ge105": 2.425}, "bond_angles_degrees": [89.8, 105.9, 110.3, 112.6, 114.5, 119.2]}]}, "near_atoms_in_HSE06_angstrom": {"start": {"H232": [-0.2, 0.01, 1.04], "Si122": [1.11, -0.02, 0.38], "Si113": [0.59, 0.03, -1.9], "O228": [1.91, 1.32, 0.84], "O189": [1.86, -1.39, 0.85], "O193": [-1.53, 2.18, -0.59], "Si118": [-0.65, 2.03, -1.98], "O205": [-1.46, -2.45, -0.79], "Si117": [-0.54, -2.01, -2.1], "O202": [-0.88, -1.79, 2.87], "Si154": [2.6, 2.71, 0.43], "O175": [-3.07, -0.72, 2.15], "Si157": [2.74, -2.61, 0.28], "Si130": [-1.96, -0.67, 3.35], "O197": [1.68, 3.65, -0.52], "O163": [-1.64, 0.92, 3.52], "O207": [-3.41, 1.77, 1.15], "O186": [1.87, -3.6, -0.66], "Si142": [-3.95, 0.25, 1.18], "Ge105": [2.13, 0.03, -3.78], "O226": [3.94, -1.98, -0.58], "O227": [3.95, 2.34, -0.39], "Si107": [-1.98, 1.96, -3.89], "Si104": [3.54, 1.98, -3.77], "Si115": [4.83, 2.03, -1.77], "Si114": [4.87, -1.96, -1.94]}, "top, those over 0.1 Å from the start": {"H232": [0.0, 0.0, 0.0], "Si122": [1.12, -0.03, 1.0], "O228": [2.04, 1.28, 0.94], "O189": [1.93, -1.42, 1.01], "O197": [1.63, 3.56, -0.5]}, "end, those over 0.1 Å from the start": {"H232": [1.8, 0.03, -1.1], "Si122": [0.87, -0.03, 0.78], "Si113": [0.61, 0.04, -2.02], "O228": [1.85, 1.29, 0.95], "O189": [1.85, -1.36, 0.95], "Ge105": [2.09, 0.03, -3.94], "O227": [3.88, 2.26, -0.39]}}, "run_times": ["r²SCAN relaxation in our DFT code (231 atoms): 51 s on 16 vCPUs (AMD EPYC).", "r²SCAN single point with a search for lower states in our DFT code, 5 runs (231 atoms): 155 to 1,137 s each on 16 vCPUs (AMD EPYC, AMD EPYC 9755, Intel Xeon).", "sketches of the reaction's routes from a model of springs: 6 s on 2 vCPUs (AMD EPYC).", "searches for saddles and their ends with a learned potential, and not DFT (231 atoms): 15 s on one shared H100.", "r²SCAN single point in our DFT code, 2 runs (231 atoms): 46 to 73 s each on 16 vCPUs (AMD EPYC 9755, Intel Xeon).", "r²SCAN relaxation of a reaction's end in our DFT code, 4 runs (231 atoms): 86 to 325 s each on 16 vCPUs (AMD EPYC 9755, Intel Xeon).", "search of the reaction's routes with the learned potential PET-MAD (231 atoms): 407 s on 16 vCPUs (AMD EPYC).", "r²SCAN elastic band in our DFT code (231 atoms): 1,119 s on 16 vCPUs (Intel Xeon).", "HSE06 relaxation in our DFT code (231 atoms): 279 s on 16 vCPUs (AMD EPYC).", "HSE06 single point with a search for lower states in our DFT code (231 atoms): 31 s on one H200.", "HSE06 relaxation of a reaction's end in our DFT code, 2 runs (231 atoms): 346 to 477 s each on 16 vCPUs (AMD EPYC 9755, Intel Xeon).", "HSE06 elastic band in our DFT code (231 atoms): 2,070 s on 32 vCPUs (AMD EPYC).", "HSE06 single point with a search for lower states in our DFT code, 4 runs (231 atoms): 514 to 2,621 s each on 32 vCPUs (AMD EPYC, Intel Xeon).", "HISS single point with a search for lower states in our DFT code, 4 runs (231 atoms): 936 to 2,067 s each on 32 vCPUs (AMD EPYC, Intel Xeon).", "HISS single point with a search for lower states in our DFT code (231 atoms): 48 s on one H200.", "RPBE single point with a search for lower states in our DFT code, 5 runs (231 atoms): 96 to 585 s each on 16 vCPUs (AMD EPYC, AMD EPYC 9R45, Intel Xeon, Intel Xeon 6975P-C).", "r²SCAN displacements of hydrogen in our DFT code, 3 runs (231 atoms): 325 to 620 s each on 16 vCPUs (Intel Xeon)."]}